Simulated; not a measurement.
{"formula": "Mg3ZrAu4", "space_group": "P4/mmm", "property": "magnetic ground state among collinear orders", "method": {"name": "r²SCAN", "program": "dft", "known_error": "On metals with no moment on V to Ni or in an f shell in our tests, it told rightly whether a magnet has a net moment or is an antiferromagnet in 4 of 7, gave moments to 7 of 18 that have no magnetic order, and made weak magnets' moments several times too large. Its competing phases and elements may have used any of our builds. Put on one zero, their energies agreed within 0.13 meV per atom in nine of ten, but about one magnetic run in fifty ended in another state."}, "notes": ["The moments are spins alone, and a site's is that within a sphere whose radius is about 0.4 of its atom's shortest bond.", "The values with spin–orbit coupling rest on a further run, with no atom moved and the spins started along c. All the others leave it out.", "r²SCAN can give a metal moments that are too large, or that the real one lacks, and can choose the wrong order."], "caution": "Some of these results are doubtful; see the notes after them.", "structure": {"cell": {"a": 3.243, "c": 13.754}, "sites": [["Mg", "1a", 0, 0, 0], ["Mg", "2g", 0, 0, 0.2407], ["Zr", "1b", 0, 0, 0.5], ["Au", "2h", 0.5, 0.5, 0.12], ["Au", "2h", 0.5, 0.5, 0.364]], "relaxed_in": "r²SCAN", "starting_structure": "a calculated one from the Alexandria database"}, "values": {"magnetic_order": "antiferromagnetic", "kind_of_order_is_decided_in_this_method": false, "net_moment_μB_per_formula_unit": 0.0, "site_moments_μB": {"Zr": [0.45, -0.45]}, "with_spin_orbit": {"sizes_of_spin_moments_μB": {"Zr": 0.46}}, "without_it_on_the_same_k_points": {"sizes_of_spin_moments_μB": {"Zr": 0.47}}, "list_of_orders": [{"order": "the ground state's order (spins opposed in none of the Zr–Zr pairs at 3.24 Å and all at 13.75 Å)", "energy_meV_per_magnetic_atom": -4.3}, {"order": "spins opposed in none of the Zr–Zr pairs at 3.24 Å and half at 13.75 Å", "energy_meV_per_magnetic_atom": -0.6}, {"order": "parallel spins", "energy_meV_per_magnetic_atom": 0}, {"order": "spins opposed in 1/4 of the Zr–Zr pairs at 3.24 Å and none at 13.75 Å", "energy_meV_per_magnetic_atom": 15.8}]}, "ground_state": {"method": "r²SCAN", "program": "dft", "energy_above_hull_meV_per_atom": 24}, "notes_on_the_results": {"notes": ["By their coarse meshes of k-points, the list's energies can be several meV off.", "The magnetic order is undecided, since the lowest states are too close to rank with confidence. One of them has a net moment of 0.7 μB per formula unit, and the values are for another. Spins are parallel out to 13.37 Å, and opposed in 1/3 of the Zr–Zr pairs at 13.76 Å and in all at 14.13 Å. The spins form alternating (001) layers, 13.8 Å apart.", "This is the lowest state found from ten collinear starts. The list's distances and energies, per Zr, are from rougher runs with fewer k-points, on the structure relaxed from parallel spins. With the full k-points, and relaxed only where that promised a gain, this state lies 1.8 meV per Zr below parallel spins. Relaxing this order promised next to no gain, so its structure is the one to which the parallel start relaxed. The list leaves out further states, from +26 up."]}}